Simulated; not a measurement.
{"formula": "ZrCoIrZn", "space_group": "F-43m", "property": "Bader charges", "method": {"name": "r²SCAN, with Bader's analysis of the density", "program": "our DFT code", "known_error": "In our tests on over 100 crystals, our DFT code's and VASP's mean charges of an element differed by 0.01 e in the median, and by about 0.3 e at most, in perchlorates, where our DFT code's match a calculation with all the electrons."}, "notes": ["A Bader charge is not an oxidation state: in a salt it's usually smaller, and in an alloy it also counts how the atoms share the space.", "Our own script averages the atoms' charges, and gives any maximum of the density on a bond between two like atoms of a non-metal or metalloid to those atoms.", "Electrons between the atoms, as in an electride, count as an atom's unless the density has a maximum there.", "The values leave out spin–orbit coupling.", "The remaining notes are on the crystal's structure and ground state.", "r²SCAN puts the magnetic metals Cr, Fe and Co too low in energy beside many of their compounds, so one that has been made can seem unstable, most of all where that element is among its competing phases.", "r²SCAN can give a metal moments that are too large, or that the real one lacks, and can choose the wrong order."], "caution": "The crystal's structure or ground state is in some doubt; see the notes after the results.", "values": {"mean_charges_e": {"Zr": 1.65, "Co": -0.27, "Ir": -1.62, "Zn": 0.24}, "mean_basin_volumes_Å3": {"Zr": 12.2, "Co": 13.7, "Ir": 21.9, "Zn": 12.0}}, "structure": {"cell": {"a": 6.21}, "sites": [["Zr", "4a", 0, 0, 0], ["Co", "4c", 0.25, 0.25, 0.25], ["Ir", "4d", 0.75, 0.75, 0.75], ["Zn", "4b", 0.5, 0.5, 0.5]], "relaxed_in": "r²SCAN", "starting_structure": "a calculated one from the Open Quantum Materials Database"}, "ground_state": {"method": "r²SCAN", "program": "our DFT code", "energy_above_hull_meV_per_atom": 122, "magnetic_order": "antiferromagnetic"}, "notes_on_the_results": {"notes": ["The remaining notes are on the crystal's structure and ground state.", "In its magnetic order, a distortion strains the crystal by up to 1.3%, which is averaged out in the structure that is given."]}, "run_times": {"this_property": ["Our DFT code, r²SCAN single point with Bader charges (16 atoms, 1,024 k-points, spin-polarised): 2.6 min on 16 vCPUs (Intel Xeon)."]}}